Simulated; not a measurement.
{"material": "Cmcm FeAl₆(001) on Pnma Co₂Si(001)", "family": "joints between two conductors", "design": {"substrate": "Co2Si", "film": "FeAl6", "fit": 1}, "method": "One abrupt interface between two stoichiometric slabs in vacuum, at 0 K, with the film strained to the substrate. Indices are on the axes of each space group's standard setting. Each crystal was relaxed beforehand in r²SCAN+rVV10 in VASP. The learned potential PET-MAD ranked its faces and endings, and with D3 chose the arrangement, and but for magnetic metals and some other magnets set the film's thinning and inner displacements and each slab's far face, which DFT holds as they are. r²SCAN+rVV10 in our DFT code (PAW, 480 eV, dipole correction) relaxed up to 6 Å on each side of the interface, and the same atoms of each slab alone, for up to three pairs of endings. The values are those of the pair with the highest work of separation less the cost of its two cuts, which is the potential's less what the bare slabs gain in DFT.", "check_against_measurements": {"summary": "The works were compared with published values for 30 pairs. The 6 pairs of solid elements, whose values rest on estimated surface energies, were 0.27 J/m² off (root mean square), but the 24 of a metal on a carbide, nitride or boride, mostly measured as liquid drops and then raised by 28% (the median by which the solid metals' calculated surface energies exceed their liquids' measured surface tensions), were 1.3 J/m² too high on average, and their differences hardly beat predicting none (1.15 against 1.26 J/m²). The work functions of 41 faces, nearly all of elements, were 0.31 eV off, and 0.11 eV too low on average. Works between other compounds, and the distance, are unchecked. About a fifth of the library was added after this comparison: most of its magnets, ordered alloys and semimetals, every crystal of over 24 atoms, and those with Pr, Nd or a noble gas.", "properties": {"work of separation": {"bar": "missed, with an error in a change of 1.18 J/m², against a bar of 0.45 and 1.44 for predicting no change", "least_change_taken_as_resolved": "1.45 J/m²"}, "contact potential": {"bar": "missed, with an error in a change of 0.41 eV, against a bar of 0.30 and 0.82 for predicting no change", "least_change_taken_as_resolved": "0.45 eV"}}}, "warnings": ["Co₂Si is taken to have no magnetic order, and so has no spin here, whether or not r²SCAN would give it a moment.", "Nothing tests how far the two crystals would react in time, or whether this interface could be grown. Other faces, endings or oxygen contents can give very different values."], "substrate": {"formula": "Co2Si", "space_group": "Pnma", "lattice_lengths_A": [4.798, 3.659, 6.982], "face": "(001)", "cells_in_the_ending": 1, "outer_planes_before_relaxing": "CoSi, Co at 1.1 Å, Co at 1.5 Å, CoSi at 2.4 Å", "on_the_relaxed_bare_face": "each element's outermost atom lies at a depth of 0.0 Å for Co and 0.2 Å for Si", "bare_work_function_eV": 4.79}, "film": {"formula": "FeAl6", "space_group": "Cmcm", "lattice_lengths_A": [7.368, 6.39, 8.665], "face": "(001)", "cells_in_the_ending": 1, "outer_planes_before_relaxing": "Al, Al₂ at 0.9 Å, Al at 1.7 Å", "on_the_relaxed_bare_face": "each element's outermost atom lies at a depth of 0.0 Å for Al and 3.5 Å for Fe", "note": "The lattice lengths are the unstrained crystal's, and the bare levels the strained film's.", "bare_work_function_eV": 4.22}, "fit": "3 cells of FeAl₆(001) on 4 of Co₂Si(001), with [100] along [010], in 70.2 Å² and 159 atoms; the film is strained by +0.1% and −0.7% in the plane and +0.2% along its normal", "values": {"work_of_separation_J_per_m2": 3.75, "shortest_distance_across_A": 2.27, "contact_potential_eV": -0.57}, "standard_errors": {"work_of_separation_J_per_m2": 0.11, "contact_potential_eV": 0.12, "shortest_distance_across_A": 0.04}, "definitions": {"work_of_separation_J_per_m2": "The energy to part the interface into two relaxed slabs, with the film still strained.", "shortest_distance_across_A": "The shortest distance between an atom of the substrate and one of the film.", "contact_potential_eV": "The film's work function less the substrate's, on the bare faces that join.", "standard_errors": "Rough allowances for tied endings, a field in a slab, charge in r²SCAN's bands or a semimetal's gap on the k-mesh. They aren't statistical, and leave out the method's own error."}, "search": ["the learned potential PET-MAD, with D3's dispersion, relaxed 48 placings of 3 pairs of endings, and has a work of separation of 4.06 J/m² for this one", "Co₂Si ends, before relaxing and in one cell of its face, in CoSi, Co at 1.1 Å, Co at 1.5 Å, CoSi at 2.4 Å", "FeAl₆ ends, before relaxing and in one cell of its face, in Al, Al₂ at 0.9 Å, Al at 1.7 Å"], "other_endings": ["in the same DFT with FeAl₆ ending in Al, FeAl₂ at 1.3 Å, Al at 2.6 Å, which ranks 0.13 J/m² behind: contact potential −0.33 eV and work of separation 3.53 J/m², with a bare work function of 4.46 eV for FeAl₆ and Fe–Co nearest across (its joined cell's furthest atom, of Co, moved 1.26 Å; less sure, for a rearranged joined cell)", "in the same DFT with FeAl₆ ending in Al₂, Al at 0.9 Å, FeAl₂ at 2.2 Å, which ranks 0.17 J/m² behind: contact potential −0.14 eV and work of separation 3.48 J/m², with a bare work function of 4.65 eV for FeAl₆ and Al–Co nearest across (its joined cell's furthest atom, of Co, moved 0.55 Å)", "another pair of endings ties with the first, in this ranking or in the potential's alone, so its values could have come first"], "bonding": "shortest distance across 2.27 Å (Al–Co, the film's atom first); contacts within 1.17 times their covalent radii and 0.7 Å of both atoms' shortest: Al–Co 35.6 per nm² at 2.27–2.85 Å, Al–Si 8.5 per nm² at 2.45–2.69 Å", "structure": {"cell_A": [[-7.319, 0.0, 0.0], [-3.659, -9.595, 0.0], [0.0, 0.0, 40.32]], "symbols": "Co Si Co Co Si Co Co Si Co Co Si Co Co Si Co Co Si Co Co Si Co Co Si Co Co Si Co Co Si Co Co Si Co Co Si Co Co Si Co Co Si Co Co Si Co Co Si Co Co Si Co Co Si Co Co Si Co Co Si Co Co Si Co Co Si Co Co Si Co Co Si Co Co Si Co Co Si Co Co Si Co Co Si Co Co Si Co Co Si Co Co Si Co Co Si Co Fe Al Al Al Al Al Al Fe Al Al Al Al Al Al Fe Al Al Al Al Al Al Fe Al Al Al Al Al Al Fe Al Al Al Al Al Al Fe Al Al Al Al Al Al Fe Al Al Al Al Al Al Fe Al Al Al Al Al Al Fe Al Al Al Al Al Al", "substrate_atoms": 96, "positions_from_the_learned_potential_A": [[-6.4, -3.4, 7.37], [-6.41, -1.07, 7.52], [-4.58, -4.61, 8.28], [-4.58, -2.18, 8.64], [-6.41, -3.29, 9.55], [-6.4, -0.82, 9.81], [-4.58, -3.99, 10.65], [-4.57, -1.47, 10.94], [-6.4, -2.58, 11.75], [-6.4, -0.18, 12.19], [-4.57, -3.84, 12.95], [-4.57, -1.57, 13.24], [-6.4, -3.22, 14.14], [-6.4, -0.95, 14.43], [-4.57, -4.62, 15.17], [-4.58, -2.19, 15.65], [-6.4, -3.31, 16.42], [-6.4, -0.82, 16.8], [-4.57, -3.97, 17.49], [-4.57, -1.4, 18.03], [-6.4, -2.53, 18.74], [-6.4, -0.22, 19.9], [-4.57, -3.8, 19.65], [-4.14, -1.83, 20.51], [-2.75, -3.4, 7.37], [-2.75, -1.07, 7.52], [-8.24, -4.61, 8.28], [-0.92, -2.18, 8.64], [-2.75, -3.29, 9.55], [-2.75, -0.82, 9.81], [-8.24, -3.99, 10.65], [-0.91, -1.47, 10.94], [-2.74, -2.58, 11.75], [-2.74, -0.18, 12.19], [-8.23, -3.84, 12.95], [-0.91, -1.57, 13.24], [-2.74, -3.22, 14.14], [-2.74, -0.95, 14.43], [-8.24, -4.62, 15.17], [-0.91, -2.19, 15.65], [-2.74, -3.35, 16.38], [-2.74, -0.82, 16.71], [-8.23, -3.97, 17.49], [-0.92, -1.4, 18.02], [-2.74, -2.63, 18.61], [-2.74, -0.19, 19.07], [-8.23, -3.8, 19.65], [-1.35, -1.83, 20.51], [-6.4, -8.19, 7.37], [-6.41, -5.86, 7.52], [-4.58, -9.41, 8.28], [-4.58, -6.98, 8.64], [-6.41, -8.09, 9.55], [-6.4, -5.62, 9.81], [-4.58, -8.78, 10.65], [-4.57, -6.27, 10.94], [-6.4, -7.37, 11.75], [-6.4, -4.98, 12.19], [-4.57, -8.64, 12.95], [-4.57, -6.37, 13.24], [-6.4, -8.02, 14.14], [-6.4, -5.75, 14.43], [-4.57, -9.41, 15.21], [-4.57, -7.01, 15.65], [-6.4, -8.13, 16.45], [-6.4, -5.63, 16.68], [-4.59, -8.75, 17.61], [-4.57, -6.25, 17.93], [-6.4, -7.34, 18.75], [-6.4, -4.91, 18.93], [-4.58, -8.41, 19.84], [-4.88, -6.04, 20.39], [-10.06, -8.19, 7.37], [-2.75, -5.86, 7.52], [-8.24, -9.41, 8.28], [-8.24, -6.98, 8.64], [-10.06, -8.09, 9.55], [-2.75, -5.62, 9.81], [-8.24, -8.78, 10.65], [-8.23, -6.27, 10.94], [-10.06, -7.37, 11.75], [-2.74, -4.98, 12.19], [-8.23, -8.64, 12.95], [-8.23, -6.37, 13.24], [-10.06, -8.02, 14.14], [-2.74, -5.75, 14.43], [-8.24, -9.41, 15.21], [-8.24, -7.01, 15.64], [-10.06, -8.16, 16.43], [-2.74, -5.65, 16.74], [-8.22, -8.75, 17.61], [-8.23, -6.25, 17.93], [-10.06, -7.42, 18.76], [-2.74, -5.03, 19.15], [-8.23, -8.41, 19.84], [-7.92, -6.04, 20.38], [-6.42, -7.07, 32.69], [-7.87, -2.64, 32.95], [-4.98, -2.64, 32.95], [-6.43, -4.9, 31.83], [-8.81, -4.0, 30.7], [-4.04, -4.02, 30.7], [-6.42, -3.11, 29.92], [-6.42, -1.12, 28.53], [-5.09, -5.39, 28.54], [-7.75, -5.39, 28.58], [-6.42, -3.13, 27.25], [-4.03, -3.98, 26.36], [-8.79, -4.01, 26.36], [-6.4, -4.83, 25.29], [-6.4, -6.94, 24.3], [-7.74, -2.69, 24.11], [-5.07, -2.69, 24.09], [-6.4, -5.26, 22.34], [-8.74, -4.24, 22.0], [-4.06, -4.25, 22.0], [-6.4, -2.6, 21.18], [-6.42, -0.67, 32.69], [-4.21, -5.84, 32.95], [-8.64, -5.84, 32.95], [-10.09, -8.1, 31.83], [-5.15, -7.2, 30.7], [-7.7, -7.22, 30.7], [-2.76, -6.31, 29.92], [-2.76, -4.32, 28.53], [-8.75, -8.59, 28.54], [-4.09, -8.59, 28.58], [-2.76, -6.33, 27.25], [-7.67, -7.16, 26.43], [-5.14, -7.2, 26.43], [-10.06, -8.37, 25.86], [-6.4, -0.6, 24.26], [-4.1, -5.87, 24.34], [-8.71, -5.87, 24.33], [-10.06, -8.01, 23.33], [-5.05, -7.44, 22.28], [-7.75, -7.44, 22.28], [-2.74, -6.68, 21.06], [-2.76, -3.87, 32.69], [-7.87, -9.04, 32.95], [-4.98, -9.04, 32.95], [-2.77, -1.7, 31.83], [-5.15, -0.8, 30.7], [-0.38, -0.82, 30.7], [-6.42, -9.51, 29.92], [-6.42, -7.52, 28.53], [-1.43, -2.2, 28.54], [-4.09, -2.19, 28.58], [-6.42, -9.53, 27.25], [-0.4, -1.0, 26.39], [-5.1, -1.03, 26.38], [-2.74, -1.77, 25.32], [-2.74, -3.83, 24.06], [-7.73, -9.1, 24.42], [-5.08, -9.1, 24.4], [-2.74, -2.01, 22.56], [-5.13, -0.43, 22.12], [-0.35, -0.43, 22.12], [-6.4, -9.47, 21.3]], "relaxed_positions_A": [[-6.4, -3.4, 7.37], [-6.41, -1.07, 7.52], [-4.58, -4.61, 8.28], [-4.58, -2.18, 8.64], [-6.41, -3.29, 9.55], [-6.4, -0.82, 9.81], [-4.58, -3.99, 10.65], [-4.57, -1.47, 10.94], [-6.4, -2.58, 11.75], [-6.4, -0.18, 12.19], [-4.57, -3.84, 12.95], [-4.57, -1.57, 13.24], [-6.4, -3.22, 14.14], [-6.4, -0.95, 14.43], [-4.57, -4.6, 15.19], [-4.59, -2.18, 15.66], [-6.4, -3.32, 16.44], [-6.4, -0.83, 16.82], [-4.56, -3.97, 17.51], [-4.57, -1.39, 18.08], [-6.4, -2.55, 18.79], [-6.4, -0.24, 20.05], [-4.57, -3.82, 19.68], [-4.12, -1.83, 20.55], [-2.75, -3.4, 7.37], [-2.75, -1.07, 7.52], [-8.24, -4.61, 8.28], [-0.92, -2.18, 8.64], [-2.75, -3.29, 9.55], [-2.75, -0.82, 9.81], [-8.24, -3.99, 10.65], [-0.91, -1.47, 10.94], [-2.74, -2.58, 11.75], [-2.74, -0.18, 12.19], [-8.23, -3.84, 12.95], [-0.91, -1.57, 13.24], [-2.74, -3.22, 14.14], [-2.74, -0.95, 14.43], [-8.24, -4.6, 15.19], [-0.9, -2.18, 15.66], [-2.74, -3.33, 16.39], [-2.74, -0.83, 16.73], [-8.25, -3.97, 17.51], [-0.91, -1.39, 18.08], [-2.74, -2.64, 18.66], [-2.74, -0.18, 19.11], [-8.24, -3.83, 19.68], [-1.38, -1.84, 20.55], [-6.4, -8.19, 7.37], [-6.41, -5.86, 7.52], [-4.58, -9.41, 8.28], [-4.58, -6.98, 8.64], [-6.41, -8.09, 9.55], [-6.4, -5.62, 9.81], [-4.58, -8.78, 10.65], [-4.57, -6.27, 10.94], [-6.4, -7.37, 11.75], [-6.4, -4.98, 12.19], [-4.57, -8.64, 12.95], [-4.57, -6.37, 13.24], [-6.4, -8.02, 14.14], [-6.4, -5.75, 14.43], [-4.56, -9.4, 15.23], [-4.56, -7.0, 15.65], [-6.4, -8.14, 16.44], [-6.4, -5.64, 16.69], [-4.62, -8.74, 17.61], [-4.57, -6.25, 17.97], [-6.4, -7.35, 18.77], [-6.4, -4.92, 18.94], [-4.58, -8.44, 19.86], [-4.91, -6.04, 20.43], [-10.06, -8.19, 7.37], [-2.75, -5.86, 7.52], [-8.24, -9.41, 8.28], [-8.24, -6.98, 8.64], [-10.06, -8.09, 9.55], [-2.75, -5.62, 9.81], [-8.24, -8.78, 10.65], [-8.23, -6.27, 10.94], [-10.06, -7.37, 11.75], [-2.74, -4.98, 12.19], [-8.23, -8.64, 12.95], [-8.23, -6.37, 13.24], [-10.06, -8.02, 14.14], [-2.74, -5.75, 14.43], [-8.24, -9.4, 15.23], [-8.25, -7.0, 15.65], [-10.06, -8.17, 16.45], [-2.74, -5.64, 16.73], [-8.19, -8.74, 17.62], [-8.24, -6.25, 17.96], [-10.06, -7.47, 18.78], [-2.75, -5.05, 19.16], [-8.23, -8.45, 19.86], [-7.9, -6.05, 20.42], [-6.43, -7.08, 32.82], [-7.88, -2.66, 33.08], [-4.99, -2.66, 33.08], [-6.44, -4.92, 31.96], [-8.82, -4.02, 30.83], [-4.05, -4.03, 30.83], [-6.43, -3.13, 30.05], [-6.43, -1.13, 28.65], [-5.1, -5.41, 28.66], [-7.76, -5.41, 28.7], [-6.43, -3.15, 27.38], [-4.05, -3.99, 26.47], [-8.79, -4.03, 26.46], [-6.41, -4.86, 25.42], [-6.41, -6.98, 24.39], [-7.73, -2.73, 24.2], [-5.09, -2.73, 24.18], [-6.41, -5.22, 22.51], [-8.73, -4.24, 22.05], [-4.07, -4.25, 22.05], [-6.4, -2.6, 21.22], [-6.43, -0.68, 32.82], [-4.22, -5.86, 33.08], [-8.65, -5.86, 33.08], [-10.09, -8.11, 31.96], [-5.16, -7.22, 30.83], [-7.71, -7.23, 30.83], [-2.77, -6.33, 30.05], [-2.77, -4.33, 28.65], [-8.76, -8.61, 28.66], [-4.1, -8.61, 28.7], [-2.77, -6.35, 27.38], [-7.68, -7.19, 26.54], [-5.15, -7.24, 26.53], [-10.06, -8.35, 25.9], [-6.41, -0.63, 24.38], [-4.11, -5.91, 24.44], [-8.71, -5.91, 24.41], [-10.07, -8.03, 23.36], [-5.05, -7.43, 22.34], [-7.76, -7.43, 22.33], [-2.74, -6.72, 21.06], [-2.77, -3.88, 32.82], [-7.88, -9.06, 33.08], [-4.99, -9.05, 33.08], [-2.78, -1.72, 31.96], [-5.16, -0.82, 30.83], [-0.39, -0.84, 30.83], [-6.43, -9.53, 30.05], [-6.43, -7.53, 28.65], [-1.44, -2.21, 28.66], [-4.1, -2.21, 28.7], [-6.43, -9.55, 27.38], [-0.41, -0.98, 26.5], [-5.1, -1.02, 26.49], [-2.75, -1.79, 25.42], [-2.75, -3.85, 24.14], [-7.74, -9.11, 24.49], [-5.08, -9.12, 24.47], [-2.75, -2.0, 22.65], [-5.13, -0.46, 22.2], [-0.36, -0.46, 22.19], [-6.4, -9.48, 21.36]], "largest_force_eV_per_A": 0.025}, "notes_on_the_results": {"warnings": ["Co₂Si relaxed to a volume 6% under that of the measured structure from which it started."]}, "run_times": ["structure search with the learned potential PET-MAD and D3 (159 atoms): 343 s on 16 vCPUs (AMD EPYC).", "r²SCAN+rVV10 relaxation of a slab in our DFT code, 7 runs (63 to 159 atoms): 26 to 295 s each on 16 vCPUs (AMD EPYC, Intel Xeon).", "r²SCAN+rVV10 single point of a slab in our DFT code, 7 runs (63 to 159 atoms): 47 to 606 s each on 16 vCPUs (AMD EPYC, Intel Xeon)."]}